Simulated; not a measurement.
{"formula": "Sr4CrN4", "space_group": "Pnma", "property": "relaxed structure and formation energy", "method": {"name": "r²SCAN", "program": "dft", "known_error": "On compounds other than oxides and halides in our tests, it missed measured formation enthalpies by 0.06 eV per atom and volumes by 1.6% on average. Its competing phases and elements may have used any of our builds. Put on one zero, their energies agreed within 0.13 meV per atom in nine of ten, but about one magnetic run in fifty ended in another state."}, "notes": ["A learned potential took the relaxation's first steps, and DFT finished it. No distortion of lower symmetry was looked for, except any that an order of spins or orbitals brings, so the crystal may be unstable against one.", "The hull is built from a list of measured and predicted phases of these elements, in the same method. Most of those were relaxed by a learned potential and then loosely by DFT, which in a few left the potential's cell as it was.", "In our tests the cohesive energies of 22 transition metals missed by 0.4 eV per atom on average, and a compound carries its elements' errors in proportion.", "A label such as Sr1 counts that element's sites, in the structure's order.", "The formation energy is relative to fcc Sr (ferromagnetic in r²SCAN, unlike the real metal; the moments lower that metal by about 8 meV per Sr atom), antiferromagnetic bcc Cr and N₂ molecules.", "Our list of phases has no other structure of this formula, so none was compared.", "The relaxed crystal is itself among the listed phases, one from the Materials Project.", "The gap in r²SCAN is typically 20 to 30% too narrow, by our tests."], "structure": {"cell": {"a": 11.714, "b": 5.232, "c": 11.58}, "sites": [["Sr", "4c", 0.0544, 0.25, 0.1112], ["Sr", "4c", 0.2244, 0.25, 0.4774], ["Sr", "4c", 0.3639, 0.25, 0.1641], ["Sr", "4c", 0.4101, 0.25, 0.8159], ["Cr", "4c", 0.1354, 0.25, 0.8534], ["N", "4c", 0.0698, 0.25, 0.3335], ["N", "4c", 0.1726, 0.25, 0.7098], ["N", "4c", 0.2331, 0.25, 0.9667], ["N", "4c", 0.4959, 0.25, 0.6094]], "relaxed_in": "r²SCAN", "before_relaxation": {"source": "a calculated one from the Materials Project", "space_group": "Pnma", "cell": {"a": 11.849, "b": 5.259, "c": 11.669}, "sites": [["Sr", "4c", 0.0541, 0.25, 0.1099], ["Sr", "4c", 0.2237, 0.25, 0.475], ["Sr", "4c", 0.3653, 0.25, 0.164], ["Sr", "4c", 0.4092, 0.25, 0.8139], ["Cr", "4c", 0.1361, 0.25, 0.8524], ["N", "4c", 0.0699, 0.25, 0.3319], ["N", "4c", 0.1732, 0.25, 0.7085], ["N", "4c", 0.2337, 0.25, 0.9658], ["N", "4c", 0.4968, 0.25, 0.6097]]}}, "values": {"formation_energy_eV_per_atom": -0.9, "energy_above_hull_meV_per_atom": 78, "cohesive_energy_eV_per_atom": 4.21, "band_gap_eV": 1.26, "gap_is_direct": false, "least_direct_gap_eV": 1.41, "density_g_per_cm3": 4.29, "volume_Å3_per_atom": 19.72, "magnetic_order": "none", "dimensions_of_bonding": 3, "is_polar": false, "nearest_neighbours_Å": {"Cr–N": 1.69, "Sr–N": 2.41}, "neighbours": {"Sr1": "5 N (1 at 2.58, 1 at 2.64 and 3 at 2.68 Å) [distorted SrN₅ square pyramid]", "Sr2": "5 N (4 at 2.46 to 2.76 and 1 at 3.53 Å) and 2 Cr at 3.41 Å [4 more N at 4.23 to 4.31 Å]", "Sr3": "4 N (1 at 2.41, 2 at 2.70 and 1 at 2.75 Å) [SrN₄, with angles of 94, 99, 124 and 151°]", "Sr4": "6 N (4 at 2.59 to 2.71 and 2 at 3.04 to 3.09 Å)", "Cr": "3 N (1 at 1.69, 1 at 1.72 and 1 at 1.74 Å) [CrN₃ trigonal plane]", "N1": "5 Sr at 2.41 to 2.63 Å", "N2": "1 Cr at 1.72 Å and 5 Sr at 2.70 to 3.09 Å", "N3": "1 Cr at 1.74 Å and 5 Sr at 2.67 to 2.75 Å", "N4": "1 Cr at 1.69 Å and 5 Sr (4 at 2.59 to 2.68 and 1 at 3.53 Å)"}, "shortest_distances_of_other_pairs_Å": {"Sr–Cr": 3.13, "Sr–Sr": 3.43}, "lowest_mixture_of_other_formulas": [{"formula": "Sr3CrN4", "space_group": "Pbca", "share_of_atoms": 0.444, "formation_energy_eV_per_atom": -1.084, "structure_is_from": "the Materials Project"}, {"formula": "Sr3CrN3", "space_group": "P6_3/m", "share_of_atoms": 0.389, "formation_energy_eV_per_atom": -0.982, "structure_is_from": "the Materials Project"}, {"formula": "Sr2N", "space_group": "R-3m", "share_of_atoms": 0.167, "formation_energy_eV_per_atom": -0.683, "structure_is_from": "the Materials Project"}], "energy_above_that_mixture_meV_per_atom": 78}, "notes_on_the_results": {"notes": ["Through its 4 to 6 N, each Sr shares edges with 4 to 7 Sr and 0 to 2 Cr, and corners with 6 to 10 Sr (Sr–N–Sr 79 to 179°) and 0 to 4 Cr. Through its 3 N, Cr shares edges with 3 Sr, and corners with 9 Sr.", "No moments survive from a start with parallel spins.", "The band gap is indirect, from Γ to the zone-boundary point k = (0, 0.5, 0.5). The least direct gap lies at Γ. Here k is in the reciprocal axes of the conventional cell."]}, "run_times": {"relaxation_and_ground_state": ["The learned potential PET-OMat, first guess at the structure, which DFT may not use (36 atoms): 10 s on 4 vCPUs (Intel Xeon).", "r²SCAN single point (36 atoms, 12 k-points, spin-polarised): 46 s on 4 vCPUs (AMD EPYC).", "r²SCAN single point (36 atoms, 72 k-points): 22 s on 16 vCPUs (AMD EPYC).", "r²SCAN relaxation (36 atoms, 12 k-points, 7 steps): 18 s on 16 vCPUs (AMD EPYC).", "r²SCAN single point with band energies, 2 runs (36 atoms, 12 k-points): 14 s (bands at 16 k-points) and 29 s (bands at 51 k-points) on 16 vCPUs (AMD EPYC).", "Together these used 26 vCPU-minutes."]}}